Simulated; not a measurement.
{"series": "On GaF₃(01-12) at its fivefold site, BL₃ hands one L to one Ga atom, and leaves with one of the surface's halogen atoms", "what_changes": "the ligand L", "about": "These values are gathered from the members' own records, and the series may have further members that aren't given here. A pair of members is compared in the methods that have both. The methods disagree on it if two put it in opposite orders, each by more than any stated margin, and it's otherwise too close to tell if one is within that margin. Signs are counted likewise. A percentage is null where the mean size is within the margin. Agreement between methods doesn't show that they're right.", "quantities": [{"quantity": "the barrier from the lowest earlier minimum on the surface to the saddle, in eV", "methods_and_checks": ["A model of a step in thermal atomic layer etching. Materials and reagents are varied systematically, so this pair needn't be a known or workable etch. A star marks what is bound to the surface. Each gas is the one written molecule, though some would condense or form dimers, as those of Al and Ga do strongly. Plane-wave PAW DFT on slabs in the DFT code, with no zero-point terms. A learned potential proposed the structures, r²SCAN+rVV10 converged them, and any other method is a single point on those. This sort missed our check against the temperatures at which chlorosilanes begin to exchange Cl for F on fluoride powders, which tests only an order. Over 14 cases, the path's highest point over the free reagent in r²SCAN+rVV10 put 16 of 22 like pairs (73%) in the measured order, where the mark was 75% and chance gives 50%. No other reagent or sort of surface was tested. Si(CH₃)₄, which doesn't react, lay above SiCl₄ on 5 of the 5 fluorides that have both values, where the mark was 5 of 6. No single step's measured barrier was found. RPBE has no dispersion term, so can put a state that dispersion binds, as it does a large adsorbed molecule, far too high. The methods' agreement is therefore also counted without it. A search with twice the effort and another seed led DFT to a highest saddle or a product over 0.1 eV lower in 8 of 28 repeated cases (by up to 1.19 eV), and to another sort of outcome in 3. On bare oxides alone, it found a lower one in 4 of 7. "], "members": [{"member": "Br", "note": "F* + BBr₃ → Br* + BFBr₂. B goes to a terminal F that isn't bonded to that Ga atom. The B–F bond forms before the path's start. Any barrier on the way into that adduct is unknown. In r²SCAN+rVV10 this path's own products lie 0.3 eV above the saddle. Its own record lists a doubt. Its saddle is very loose, or another motion's.", "r²SCAN+rVV10": 0.14, "HSE06-D3(BJ)": 0.17, "rev-vdW-DF2": 0.11, "RPBE": 0.04, "ωB97M-V": 0.1}, {"member": "CH₃", "note": "F* + B(CH₃)₃ → CH₃* + BF(CH₃)₂. B goes to a terminal F that isn't bonded to that Ga atom. In r²SCAN+rVV10 this path's own products lie 0.6 eV above the saddle. Its own record lists a doubt.", "r²SCAN+rVV10": 0.23, "HSE06-D3(BJ)": 0.25, "rev-vdW-DF2": 0.22, "RPBE": 0.4, "ωB97M-V": 0.26}, {"member": "Cl", "note": "F* + BCl₃ → Cl* + BFCl₂. B goes to a terminal F that isn't bonded to that Ga atom. The B–F bond forms before the path's start. Any barrier on the way into that adduct is unknown. In r²SCAN+rVV10 this path's own products lie 0.2 eV above the saddle. Once the gas had left, the ligand moved to another atom. Its own record lists a doubt. Its saddle is very loose, or another motion's.", "r²SCAN+rVV10": 0.17, "HSE06-D3(BJ)": 0.19, "rev-vdW-DF2": 0.13, "RPBE": 0.05, "ωB97M-V": 0.13}], "agreement": {"margin": 0.03, "all methods but RPBE": {"on_each_member's_sign": {"agree": 3, "disagree": 0}, "on_each_pair's_order": {"agree": 2, "disagree": 0, "too_close_to_tell": 1}}, "all methods": {"on_each_member's_sign": {"agree": 3, "disagree": 0}, "on_each_pair's_order": {"agree": 2, "disagree": 0, "too_close_to_tell": 1}}, "HSE06-D3(BJ) against r²SCAN+rVV10": {"on_each_member's_sign": {"agree": 3, "disagree": 0}, "on_each_pair's_order": {"agree": 2, "disagree": 0, "too_close_to_tell": 1}, "mean_difference": 0.0233, "mean_absolute_difference_as_percent_of_the_mean_size": 13.0, "mean_absolute_difference_in_changes_between_members_as_percent_of_their_mean_size": 11.1}, "rev-vdW-DF2 against r²SCAN+rVV10": {"on_each_member's_sign": {"agree": 3, "disagree": 0}, "on_each_pair's_order": {"agree": 2, "disagree": 0, "too_close_to_tell": 1}, "mean_difference": -0.0267, "mean_absolute_difference_as_percent_of_the_mean_size": 14.8, "mean_absolute_difference_in_changes_between_members_as_percent_of_their_mean_size": 33.3}, "ωB97M-V against r²SCAN+rVV10": {"on_each_member's_sign": {"agree": 3, "disagree": 0}, "on_each_pair's_order": {"agree": 2, "disagree": 0, "too_close_to_tell": 1}, "mean_difference": -0.0167, "mean_absolute_difference_as_percent_of_the_mean_size": 20.4, "mean_absolute_difference_in_changes_between_members_as_percent_of_their_mean_size": 77.8}, "RPBE against r²SCAN+rVV10": {"on_each_member's_sign": {"agree": 3, "disagree": 0}, "on_each_pair's_order": {"agree": 2, "disagree": 0, "too_close_to_tell": 1}, "mean_difference": -0.0167, "mean_absolute_difference_as_percent_of_the_mean_size": 72.2, "mean_absolute_difference_in_changes_between_members_as_percent_of_their_mean_size": 322.2}}}, {"quantity": "the largest rise on the whole way from the reactants to the products, any desorption included, in eV", "methods_and_checks": ["A model of a step in thermal atomic layer etching. Materials and reagents are varied systematically, so this pair needn't be a known or workable etch. A star marks what is bound to the surface. Each gas is the one written molecule, though some would condense or form dimers, as those of Al and Ga do strongly. Plane-wave PAW DFT on slabs in the DFT code, with no zero-point terms. A learned potential proposed the structures, r²SCAN+rVV10 converged them, and any other method is a single point on those. This sort missed our check against the temperatures at which chlorosilanes begin to exchange Cl for F on fluoride powders, which tests only an order. Over 14 cases, the path's highest point over the free reagent in r²SCAN+rVV10 put 16 of 22 like pairs (73%) in the measured order, where the mark was 75% and chance gives 50%. No other reagent or sort of surface was tested. Si(CH₃)₄, which doesn't react, lay above SiCl₄ on 5 of the 5 fluorides that have both values, where the mark was 5 of 6. No single step's measured barrier was found. RPBE has no dispersion term, so can put a state that dispersion binds, as it does a large adsorbed molecule, far too high. The methods' agreement is therefore also counted without it. A search with twice the effort and another seed led DFT to a highest saddle or a product over 0.1 eV lower in 8 of 28 repeated cases (by up to 1.19 eV), and to another sort of outcome in 3. On bare oxides alone, it found a lower one in 4 of 7. "], "members": [{"member": "Br", "note": "F* + BBr₃ → Br* + BFBr₂. B goes to a terminal F that isn't bonded to that Ga atom. The B–F bond forms before the path's start. Any barrier on the way into that adduct is unknown. In r²SCAN+rVV10 this path's own products lie 0.3 eV above the saddle. In r²SCAN+rVV10 it is the leaving molecule's desorption (with any later settling of the surface), after the exchange, from the most strongly bound state that a separate search found, into which no path was calculated. Along the path alone it's 0.41 eV. Its own record lists a doubt.", "r²SCAN+rVV10": 1.41, "HSE06-D3(BJ)": 1.27, "rev-vdW-DF2": 1.08, "RPBE": 0.14, "ωB97M-V": 1.34}, {"member": "CH₃", "note": "F* + B(CH₃)₃ → CH₃* + BF(CH₃)₂. B goes to a terminal F that isn't bonded to that Ga atom. In r²SCAN+rVV10 this path's own products lie 0.6 eV above the saddle. In r²SCAN+rVV10 it is the leaving molecule's desorption (with any later settling of the surface), after the exchange, from the most strongly bound state that a separate search found, into which no path was calculated. Along the path alone it's 1.16 eV. Its own record lists a doubt.", "r²SCAN+rVV10": 1.52, "HSE06-D3(BJ)": 1.28, "rev-vdW-DF2": 1.18, "RPBE": 0.67, "ωB97M-V": 1.45}, {"member": "Cl", "note": "F* + BCl₃ → Cl* + BFCl₂. B goes to a terminal F that isn't bonded to that Ga atom. The B–F bond forms before the path's start. Any barrier on the way into that adduct is unknown. In r²SCAN+rVV10 this path's own products lie 0.2 eV above the saddle. Once the gas had left, the ligand moved to another atom. In r²SCAN+rVV10 it is the leaving molecule's desorption (with any later settling of the surface), after the exchange, from the most strongly bound state that a separate search found, into which no path was calculated. Along the path alone it's 0.34 eV. Its own record lists a doubt.", "r²SCAN+rVV10": 1.26, "HSE06-D3(BJ)": 1.09, "rev-vdW-DF2": 0.93, "RPBE": 0.25, "ωB97M-V": 1.19}], "agreement": {"margin": 0.03, "all methods but RPBE": {"on_each_member's_sign": {"agree": 3, "disagree": 0}, "on_each_pair's_order": {"agree": 2, "disagree": 0, "too_close_to_tell": 1}}, "all methods": {"on_each_member's_sign": {"agree": 3, "disagree": 0}, "on_each_pair's_order": {"agree": 1, "disagree": 1, "too_close_to_tell": 1}}, "HSE06-D3(BJ) against r²SCAN+rVV10": {"on_each_member's_sign": {"agree": 3, "disagree": 0}, "on_each_pair's_order": {"agree": 2, "disagree": 0, "too_close_to_tell": 1}, "mean_difference": -0.183, "mean_absolute_difference_as_percent_of_the_mean_size": 13.1, "mean_absolute_difference_in_changes_between_members_as_percent_of_their_mean_size": 38.5}, "rev-vdW-DF2 against r²SCAN+rVV10": {"on_each_member's_sign": {"agree": 3, "disagree": 0}, "on_each_pair's_order": {"agree": 3, "disagree": 0}, "mean_difference": -0.333, "mean_absolute_difference_as_percent_of_the_mean_size": 23.9, "mean_absolute_difference_in_changes_between_members_as_percent_of_their_mean_size": 3.8}, "ωB97M-V against r²SCAN+rVV10": {"on_each_member's_sign": {"agree": 3, "disagree": 0}, "on_each_pair's_order": {"agree": 3, "disagree": 0}, "mean_difference": -0.07, "mean_absolute_difference_as_percent_of_the_mean_size": 5.0, "mean_absolute_difference_in_changes_between_members_as_percent_of_their_mean_size": 0.0}, "RPBE against r²SCAN+rVV10": {"on_each_member's_sign": {"agree": 3, "disagree": 0}, "on_each_pair's_order": {"agree": 2, "disagree": 1}, "mean_difference": -1.04, "mean_absolute_difference_as_percent_of_the_mean_size": 74.7, "mean_absolute_difference_in_changes_between_members_as_percent_of_their_mean_size": 161.5}}}, {"quantity": "the saddle's energy from the gas, in eV", "methods_and_checks": ["A model of a step in thermal atomic layer etching. Materials and reagents are varied systematically, so this pair needn't be a known or workable etch. A star marks what is bound to the surface. Each gas is the one written molecule, though some would condense or form dimers, as those of Al and Ga do strongly. Plane-wave PAW DFT on slabs in the DFT code, with no zero-point terms. A learned potential proposed the structures, r²SCAN+rVV10 converged them, and any other method is a single point on those. This sort missed our check against the temperatures at which chlorosilanes begin to exchange Cl for F on fluoride powders, which tests only an order. Over 14 cases, the path's highest point over the free reagent in r²SCAN+rVV10 put 16 of 22 like pairs (73%) in the measured order, where the mark was 75% and chance gives 50%. No other reagent or sort of surface was tested. Si(CH₃)₄, which doesn't react, lay above SiCl₄ on 5 of the 5 fluorides that have both values, where the mark was 5 of 6. No single step's measured barrier was found. RPBE has no dispersion term, so can put a state that dispersion binds, as it does a large adsorbed molecule, far too high. The methods' agreement is therefore also counted without it. A search with twice the effort and another seed led DFT to a highest saddle or a product over 0.1 eV lower in 8 of 28 repeated cases (by up to 1.19 eV), and to another sort of outcome in 3. On bare oxides alone, it found a lower one in 4 of 7. "], "members": [{"member": "Br", "note": "F* + BBr₃ → Br* + BFBr₂. B goes to a terminal F that isn't bonded to that Ga atom. The B–F bond forms before the path's start. Any barrier on the way into that adduct is unknown. In r²SCAN+rVV10 this path's own products lie 0.3 eV above the saddle. Its own record lists a doubt. Its saddle is very loose, or another motion's.", "r²SCAN+rVV10": -1.16, "HSE06-D3(BJ)": -1.05, "rev-vdW-DF2": -0.89, "RPBE": 0.11, "ωB97M-V": -1.18}, {"member": "CH₃", "note": "F* + B(CH₃)₃ → CH₃* + BF(CH₃)₂. B goes to a terminal F that isn't bonded to that Ga atom. In r²SCAN+rVV10 this path's own products lie 0.6 eV above the saddle. Its own record lists a doubt.", "r²SCAN+rVV10": -0.58, "HSE06-D3(BJ)": -0.4, "rev-vdW-DF2": -0.37, "RPBE": 0.67, "ωB97M-V": -0.48}, {"member": "Cl", "note": "F* + BCl₃ → Cl* + BFCl₂. B goes to a terminal F that isn't bonded to that Ga atom. The B–F bond forms before the path's start. Any barrier on the way into that adduct is unknown. In r²SCAN+rVV10 this path's own products lie 0.2 eV above the saddle. Once the gas had left, the ligand moved to another atom. Its own record lists a doubt. Its saddle is very loose, or another motion's.", "r²SCAN+rVV10": -0.99, "HSE06-D3(BJ)": -0.84, "rev-vdW-DF2": -0.72, "RPBE": 0.18, "ωB97M-V": -1.0}], "agreement": {"margin": 0.03, "all methods but RPBE": {"on_each_member's_sign": {"agree": 3, "disagree": 0}, "on_each_pair's_order": {"agree": 3, "disagree": 0}}, "all methods": {"on_each_member's_sign": {"agree": 0, "disagree": 3}, "on_each_pair's_order": {"agree": 3, "disagree": 0}}, "HSE06-D3(BJ) against r²SCAN+rVV10": {"on_each_member's_sign": {"agree": 3, "disagree": 0}, "on_each_pair's_order": {"agree": 3, "disagree": 0}, "mean_difference": 0.147, "mean_absolute_difference_as_percent_of_the_mean_size": 16.1, "mean_absolute_difference_in_changes_between_members_as_percent_of_their_mean_size": 12.1}, "rev-vdW-DF2 against r²SCAN+rVV10": {"on_each_member's_sign": {"agree": 3, "disagree": 0}, "on_each_pair's_order": {"agree": 3, "disagree": 0}, "mean_difference": 0.25, "mean_absolute_difference_as_percent_of_the_mean_size": 27.5, "mean_absolute_difference_in_changes_between_members_as_percent_of_their_mean_size": 10.3}, "ωB97M-V against r²SCAN+rVV10": {"on_each_member's_sign": {"agree": 3, "disagree": 0}, "on_each_pair's_order": {"agree": 3, "disagree": 0}, "mean_difference": 0.0233, "mean_absolute_difference_as_percent_of_the_mean_size": 4.8, "mean_absolute_difference_in_changes_between_members_as_percent_of_their_mean_size": 20.7}, "RPBE against r²SCAN+rVV10": {"on_each_member's_sign": {"agree": 0, "disagree": 3}, "on_each_pair's_order": {"agree": 3, "disagree": 0}, "mean_difference": 1.23, "mean_absolute_difference_as_percent_of_the_mean_size": 135.2, "mean_absolute_difference_in_changes_between_members_as_percent_of_their_mean_size": 17.2}}}, {"quantity": "the adsorption energy, in eV", "methods_and_checks": ["A model of a step in thermal atomic layer etching. Materials and reagents are varied systematically, so this pair needn't be a known or workable etch. A star marks what is bound to the surface. Each gas is the one written molecule, though some would condense or form dimers, as those of Al and Ga do strongly. Plane-wave PAW DFT on slabs in the DFT code, with no zero-point terms. A learned potential proposed the structures, r²SCAN+rVV10 converged them, and any other method is a single point on those. This sort missed our check against the temperatures at which chlorosilanes begin to exchange Cl for F on fluoride powders, which tests only an order. Over 14 cases, the path's highest point over the free reagent in r²SCAN+rVV10 put 16 of 22 like pairs (73%) in the measured order, where the mark was 75% and chance gives 50%. No other reagent or sort of surface was tested. Si(CH₃)₄, which doesn't react, lay above SiCl₄ on 5 of the 5 fluorides that have both values, where the mark was 5 of 6. No single step's measured barrier was found. RPBE has no dispersion term, so can put a state that dispersion binds, as it does a large adsorbed molecule, far too high. The methods' agreement is therefore also counted without it. A search with twice the effort and another seed led DFT to a highest saddle or a product over 0.1 eV lower in 8 of 28 repeated cases (by up to 1.19 eV), and to another sort of outcome in 3. On bare oxides alone, it found a lower one in 4 of 7. "], "members": [{"member": "Br", "note": "F* + BBr₃ → Br* + BFBr₂. The gas is bound as an adduct, by its B to the surface's F. Its own record lists a doubt.", "r²SCAN+rVV10": -1.3, "HSE06-D3(BJ)": -1.22, "rev-vdW-DF2": -1.0, "RPBE": 0.08, "ωB97M-V": -1.28}, {"member": "CH₃", "note": "F* + B(CH₃)₃ → CH₃* + BF(CH₃)₂. Its own record lists a doubt.", "r²SCAN+rVV10": -0.82, "HSE06-D3(BJ)": -0.65, "rev-vdW-DF2": -0.59, "RPBE": 0.27, "ωB97M-V": -0.74}, {"member": "Cl", "note": "F* + BCl₃ → Cl* + BFCl₂. The gas is bound as an adduct, by its B to the surface's F. Once the gas had left, the ligand moved to another atom. Its own record lists a doubt.", "r²SCAN+rVV10": -1.16, "HSE06-D3(BJ)": -1.03, "rev-vdW-DF2": -0.85, "RPBE": 0.14, "ωB97M-V": -1.13}], "agreement": {"margin": 0.03, "all methods but RPBE": {"on_each_member's_sign": {"agree": 3, "disagree": 0}, "on_each_pair's_order": {"agree": 3, "disagree": 0}}, "all methods": {"on_each_member's_sign": {"agree": 0, "disagree": 3}, "on_each_pair's_order": {"agree": 3, "disagree": 0}}, "HSE06-D3(BJ) against r²SCAN+rVV10": {"on_each_member's_sign": {"agree": 3, "disagree": 0}, "on_each_pair's_order": {"agree": 3, "disagree": 0}, "mean_difference": 0.127, "mean_absolute_difference_as_percent_of_the_mean_size": 11.6, "mean_absolute_difference_in_changes_between_members_as_percent_of_their_mean_size": 18.7}, "rev-vdW-DF2 against r²SCAN+rVV10": {"on_each_member's_sign": {"agree": 3, "disagree": 0}, "on_each_pair's_order": {"agree": 3, "disagree": 0}, "mean_difference": 0.28, "mean_absolute_difference_as_percent_of_the_mean_size": 25.6, "mean_absolute_difference_in_changes_between_members_as_percent_of_their_mean_size": 16.7}, "ωB97M-V against r²SCAN+rVV10": {"on_each_member's_sign": {"agree": 3, "disagree": 0}, "on_each_pair's_order": {"agree": 3, "disagree": 0}, "mean_difference": 0.0433, "mean_absolute_difference_as_percent_of_the_mean_size": 4.0, "mean_absolute_difference_in_changes_between_members_as_percent_of_their_mean_size": 12.5}, "RPBE against r²SCAN+rVV10": {"on_each_member's_sign": {"agree": 0, "disagree": 3}, "on_each_pair's_order": {"agree": 3, "disagree": 0}, "mean_difference": 1.26, "mean_absolute_difference_as_percent_of_the_mean_size": 114.9, "mean_absolute_difference_in_changes_between_members_as_percent_of_their_mean_size": 60.4}}}, {"quantity": "the reaction energy, in eV", "methods_and_checks": ["A model of a step in thermal atomic layer etching. Materials and reagents are varied systematically, so this pair needn't be a known or workable etch. A star marks what is bound to the surface. Each gas is the one written molecule, though some would condense or form dimers, as those of Al and Ga do strongly. Plane-wave PAW DFT on slabs in the DFT code, with no zero-point terms. A learned potential proposed the structures, r²SCAN+rVV10 converged them, and any other method is a single point on those. This sort missed our check against the temperatures at which chlorosilanes begin to exchange Cl for F on fluoride powders, which tests only an order. Over 14 cases, the path's highest point over the free reagent in r²SCAN+rVV10 put 16 of 22 like pairs (73%) in the measured order, where the mark was 75% and chance gives 50%. No other reagent or sort of surface was tested. Si(CH₃)₄, which doesn't react, lay above SiCl₄ on 5 of the 5 fluorides that have both values, where the mark was 5 of 6. No single step's measured barrier was found. RPBE has no dispersion term, so can put a state that dispersion binds, as it does a large adsorbed molecule, far too high. The methods' agreement is therefore also counted without it. A search with twice the effort and another seed led DFT to a highest saddle or a product over 0.1 eV lower in 8 of 28 repeated cases (by up to 1.19 eV), and to another sort of outcome in 3. On bare oxides alone, it found a lower one in 4 of 7. "], "members": [{"member": "Br", "note": "F* + BBr₃ → Br* + BFBr₂. Its own record lists a doubt. ", "r²SCAN+rVV10": -0.89, "HSE06-D3(BJ)": -0.89, "rev-vdW-DF2": -0.86, "RPBE": -0.56, "ωB97M-V": -0.93}, {"member": "CH₃", "note": "F* + B(CH₃)₃ → CH₃* + BF(CH₃)₂. Its own record lists a doubt.", "r²SCAN+rVV10": -0.03, "HSE06-D3(BJ)": -0.04, "rev-vdW-DF2": -0.17, "RPBE": 0.02, "ωB97M-V": -0.08}, {"member": "Cl", "note": "F* + BCl₃ → Cl* + BFCl₂. Once the gas had left, the ligand moved to another atom. A first search with the ligand held on the reacting atom put it 0.2 eV higher in r²SCAN+rVV10. Its own record lists a doubt.", "r²SCAN+rVV10": -0.82, "HSE06-D3(BJ)": -0.85, "rev-vdW-DF2": -0.79, "RPBE": -0.66, "ωB97M-V": -0.87}], "agreement": {"margin": 0.03, "all methods but RPBE": {"on_each_member's_sign": {"agree": 2, "disagree": 0, "too_close_to_tell": 1}, "on_each_pair's_order": {"agree": 3, "disagree": 0}}, "all methods": {"on_each_member's_sign": {"agree": 2, "disagree": 0, "too_close_to_tell": 1}, "on_each_pair's_order": {"agree": 2, "disagree": 1}}, "HSE06-D3(BJ) against r²SCAN+rVV10": {"on_each_member's_sign": {"agree": 2, "disagree": 0, "too_close_to_tell": 1}, "on_each_pair's_order": {"agree": 3, "disagree": 0}, "mean_difference": -0.0133, "mean_absolute_difference_as_percent_of_the_mean_size": 2.3, "mean_absolute_difference_in_changes_between_members_as_percent_of_their_mean_size": 3.5}, "rev-vdW-DF2 against r²SCAN+rVV10": {"on_each_member's_sign": {"agree": 2, "disagree": 0, "too_close_to_tell": 1}, "on_each_pair's_order": {"agree": 3, "disagree": 0}, "mean_difference": -0.0267, "mean_absolute_difference_as_percent_of_the_mean_size": 11.5, "mean_absolute_difference_in_changes_between_members_as_percent_of_their_mean_size": 19.8}, "ωB97M-V against r²SCAN+rVV10": {"on_each_member's_sign": {"agree": 2, "disagree": 0, "too_close_to_tell": 1}, "on_each_pair's_order": {"agree": 3, "disagree": 0}, "mean_difference": -0.0467, "mean_absolute_difference_as_percent_of_the_mean_size": 8.0, "mean_absolute_difference_in_changes_between_members_as_percent_of_their_mean_size": 1.2}, "RPBE against r²SCAN+rVV10": {"on_each_member's_sign": {"agree": 2, "disagree": 0, "too_close_to_tell": 1}, "on_each_pair's_order": {"agree": 2, "disagree": 1}, "mean_difference": 0.18, "mean_absolute_difference_as_percent_of_the_mean_size": 31.0, "mean_absolute_difference_in_changes_between_members_as_percent_of_their_mean_size": 32.6}}}]}